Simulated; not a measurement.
{"formula": "Na3Sr3Sb2P", "space_group": "P-62m", "property": "Bader charges", "method": {"name": "r²SCAN+rVV10, with Bader's analysis of the density", "program": "our DFT code", "known_error": "In our tests on over 100 crystals, our DFT code's and VASP's mean charges of an element differed by 0.01 e in the median, and by about 0.3 e at most, in perchlorates, where our DFT code's match a calculation with all the electrons."}, "notes": ["A Bader charge is not an oxidation state: in a salt it's usually smaller, and in an alloy it also counts how the atoms share the space.", "Our own script averages the atoms' charges, and gives any maximum of the density on a bond between two like atoms of a non-metal or metalloid to those atoms.", "The values leave out spin–orbit coupling.", "The remaining notes are on the crystal's structure and ground state.", "The gap in r²SCAN+rVV10 is typically 20 to 30% too narrow, by our tests."], "structure": {"cell": {"a": 8.049, "c": 4.729}, "sites": [["Na", "3f", 0.2313, 0, 0], ["Sr", "3g", 0.6032, 0, 0.5], ["Sb", "2c", "1/3", "2/3", 0], ["P", "1b", 0, 0, 0.5]], "relaxed_in": "r²SCAN+rVV10", "starting_structure": "a calculated one from the Open Quantum Materials Database"}, "values": {"mean_charges_e": {"Na": 0.77, "Sr": 1.38, "Sb": -2.12, "P": -2.2}, "mean_basin_volumes_Å3": {"Na": 10.4, "Sr": 22.5, "Sb": 57.6, "P": 51.4}}, "ground_state": {"method": "r²SCAN+rVV10", "program": "our DFT code", "energy_above_hull_meV_per_atom": 17, "magnetic_order": "none"}, "run_times": {"this_property": ["Our DFT code, r²SCAN+rVV10 single point with Bader charges (9 atoms, 200 k-points): 31 s on 4 vCPUs (AMD EPYC)."]}}